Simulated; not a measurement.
{"material": "amorphous Si₂Tb₂O₇ on InP", "family": "amorphous insulators on silicon, germanium and other cubic channels", "design": {"channel": "InP", "host": "Si", "guest": "Tb", "share": 0.5, "nitrogen": 0}, "what": "one periodic stack of amorphous Si₂Tb₂O₇ and InP(001), with two interfaces", "formula": "In48Tb26O103P40Si26", "method": "A stack is periodic, with two abrupt interfaces on InP(001), and has no native oxide, interlayer, hydrogen or fixed charge. Both of the channel's faces end in In. The insulator has just enough extra anions to take the electrons of the faces' cut bonds. The insulator was melted and quenched between the faces by the learned potential PET-MAD, with every mass set to 25 u, under restraints that keep the channel whole, its back bonds free of anions, the anions apart and the film unpolarised. Then r²SCAN relaxed it for up to about eight steps at one k-point, with the channel's inner planes held, and lined up the two sides by the potentials at their atoms. The insulator's edges are medians over 6 cells of the glass alone, which PET-MAD quenched and r²SCAN relaxed. They are from PBE0 with 1/ε∞ of exact exchange, in one snapshot of PET-MAD's zero-point and 300 K vibrations. The channel's edges are HSE06's at r²SCAN's lattice, with the valence edge raised as spin–orbit coupling raises r²SCAN's. The code is our DFT code, but for the channel's lattice and spin–orbit shift and the glass's ε∞, which are VASP's.", "check_against_measurements": {"summary": "This method failed its check, against internal photoemission from one group on 12 channels and photoemission from seven groups on silicon. Between channels, a change in the insulator's conduction edge over the channel's valence edge was 0.68 eV off (root mean square), where 0.5 was allowed and predicting no change gives 0.70. A change of insulator was 0.69 eV off for electrons, against 0.64, and 0.87 for holes, against 0.92. Without silica, both were about twice as far off as predicting no change. Against internal photoemission, the conduction edges of insulators other than silica lay 0.5 eV too low on silicon, on average, and 0.5 eV too high on germanium. Barriers for holes were 0.7 eV too high on average, and Al₂O₃'s and HfO₂'s on silicon 0.9 to 2.3 eV too high. Nine of the alloy channels weren't compared, SiGe among them. The channel's gap, which the barrier for electrons subtracts, is unchecked, as are the density, the permittivity and the bonds.", "properties": {}}, "known_limit": "Where our DFT code holds a lanthanide's 4f shell in the core, it uses pslibrary's PAW files with an added f projector. That projector was set by agreement with VASP, so a repeat in VASP isn't wholly independent.", "caveats": ["The potential feels no long-range field, and it sets where the ions near the interface end up, and so the interface's dipole. Melting eight pairs again in r²SCAN moved their mean barriers by up to 0.7 eV, and the standard errors leave that out.", "A stack has a gap if r²SCAN gives it over 0.3 eV at its one k-point. The others are averaged in, and the mean is unsound if they are the majority.", "The learned potential treated Tb as Y. DFT has Tb with its 4f shell in the core, so the edges leave out any 4f levels.", "By our own rule, a cell is partly crystallised if its cations' strongest Bragg peak is over half a perfect crystal's. Glassy ones have 0.15 to 0.4 of it, and some lie between.", "The hybrid's gaps of these glasses can miss those of real films by about 2 eV either way. Silica's is 9.9 eV against a measured 8.9 (Afanas'ev and Stesmans, 2000)."], "this_stack": {"electron_barrier_ev": 3.35, "hole_barrier_ev": 2.563, "r2scan_gap_at_one_k_point_ev": 1.751}, "mean_of_all_stacks": {"electron_barrier_ev": 3.261, "hole_barrier_ev": 2.652, "percent_with_a_gap": 100.0}, "partly_crystallised": false, "strongest_bragg_peak_of_the_cations": 0.184, "mean_atom_of_the_channel_faces": {"bonds_to_insulator_anions": 2.188, "bonds_to_insulator_cations": 0.25, "bonds_along_the_face": 0.0, "share_with_under_four_bonds": 0.062}, "largest_force_left_ev_angstrom": 0.234, "quench_ps": 13.8, "structure_from_learned_potential": {"lattice_angstrom": [[11.81, 0.0, 0.0], [0.0, 11.81, 0.0], [0.0, 0.0, 32.741]], "sites_fractional": [["In", 0.02, 0.0033, 0.447], ["In", 0.2454, 0.2394, 0.4511], ["In", 0.9897, 0.491, 0.4566], ["In", 0.2297, 0.6986, 0.456], ["In", 0.5015, 0.998, 0.4463], ["In", 0.7883, 0.2647, 0.4471], ["In", 0.5137, 0.528, 0.4464], ["In", 0.7497, 0.7117, 0.4572], ["P", 0.1248, 0.3754, 0.4096], ["P", 0.3759, 0.1265, 0.4036], ["P", 0.1336, 0.8596, 0.4074], ["P", 0.3679, 0.6185, 0.4022], ["P", 0.6288, 0.3709, 0.4088], ["P", 0.8844, 0.1183, 0.4028], ["P", 0.6325, 0.8619, 0.411], ["P", 0.8746, 0.6139, 0.4057], ["In", 0.0048, 0.2522, 0.3603], ["In", 0.2474, 0.9952, 0.3612], ["In", 0.998, 0.7484, 0.362], ["In", 0.245, 0.4926, 0.3596], ["In", 0.5029, 0.2532, 0.3609], ["In", 0.7473, 0.9943, 0.3617], ["In", 0.4987, 0.7513, 0.3615], ["In", 0.7468, 0.4961, 0.3605], ["P", 0.125, 0.125, 0.3156], ["P", 0.375, 0.375, 0.3156], ["P", 0.125, 0.625, 0.3156], ["P", 0.375, 0.875, 0.3156], ["P", 0.625, 0.125, 0.3156], ["P", 0.875, 0.375, 0.3156], ["P", 0.625, 0.625, 0.3156], ["P", 0.875, 0.875, 0.3156], ["In", 0.0, 0.0, 0.2705], ["In", 0.25, 0.25, 0.2705], ["In", 0.0, 0.5, 0.2705], ["In", 0.25, 0.75, 0.2705], ["In", 0.5, 0.0, 0.2705], ["In", 0.75, 0.25, 0.2705], ["In", 0.5, 0.5, 0.2705], ["In", 0.75, 0.75, 0.2705], ["P", 0.125, 0.375, 0.2254], ["P", 0.375, 0.125, 0.2254], ["P", 0.125, 0.875, 0.2254], ["P", 0.375, 0.625, 0.2254], ["P", 0.625, 0.375, 0.2254], ["P", 0.875, 0.125, 0.2254], ["P", 0.625, 0.875, 0.2254], ["P", 0.875, 0.625, 0.2254], ["In", 0.0, 0.25, 0.1803], ["In", 0.25, 0.0, 0.1803], ["In", 0.0, 0.75, 0.1803], ["In", 0.25, 0.5, 0.1803], ["In", 0.5, 0.25, 0.1803], ["In", 0.75, 0.0, 0.1803], ["In", 0.5, 0.75, 0.1803], ["In", 0.75, 0.5, 0.1803], ["P", 0.125, 0.125, 0.1353], ["P", 0.375, 0.375, 0.1353], ["P", 0.125, 0.625, 0.1353], ["P", 0.375, 0.875, 0.1353], ["P", 0.625, 0.125, 0.1353], ["P", 0.875, 0.375, 0.1353], ["P", 0.625, 0.625, 0.1353], ["P", 0.875, 0.875, 0.1353], ["In", 0.9973, 0.0138, 0.0873], ["In", 0.2489, 0.2487, 0.0894], ["In", 0.0012, 0.5025, 0.0893], ["In", 0.2461, 0.7531, 0.0893], ["In", 0.4968, 0.0056, 0.0907], ["In", 0.7528, 0.2494, 0.0858], ["In", 0.5085, 0.4913, 0.0893], ["In", 0.7518, 0.7497, 0.0929], ["P", 0.1287, 0.3778, 0.0442], ["P", 0.375, 0.1267, 0.0427], ["P", 0.144, 0.8996, 0.0464], ["P", 0.3735, 0.6181, 0.0474], ["P", 0.6359, 0.3819, 0.0372], ["P", 0.8771, 0.1306, 0.0365], ["P", 0.6402, 0.8896, 0.0495], ["P", 0.8778, 0.6359, 0.0463], ["In", 0.9933, 0.2817, 0.9937], ["In", 0.2771, 0.99, 0.9914], ["In", 0.9971, 0.7836, 0.0097], ["In", 0.2593, 0.4914, 0.9985], ["In", 0.4881, 0.2633, 0.999], ["In", 0.7674, 0.976, 0.9911], ["In", 0.528, 0.7351, 0.0212], ["In", 0.782, 0.5097, 0.9927], ["Tb", 0.3619, 0.1321, 0.7339], ["Si", 0.1067, 0.0648, 0.7787], ["O", 0.2097, 0.8152, 0.5097], ["O", 0.5666, 0.2658, 0.7759], ["O", 0.1452, 0.6747, 0.0021], ["O", 0.2306, 0.6858, 0.7013], ["O", 0.5404, 0.886, 0.6148], ["Tb", 0.4133, 0.8076, 0.9029], ["Si", 0.9507, 0.1485, 0.6505], ["O", 0.6362, 0.5975, 0.4842], ["Tb", 0.3788, 0.0958, 0.5372], ["Si", 0.2066, 0.9114, 0.8343], ["O", 0.9311, 0.8411, 0.5809], ["O", 0.2308, 0.8419, 0.792], ["Si", 0.9293, 0.5383, 0.6669], ["O", 0.3652, 0.7361, 0.6154], ["Tb", 0.8487, 0.0031, 0.7536], ["Si", 0.3589, 0.3906, 0.5266], ["O", 0.6737, 0.4052, 0.8173], ["O", 0.0095, 0.7845, 0.7181], ["O", 0.9375, 0.445, 0.5672], ["O", 0.5499, 0.4573, 0.6421], ["Si", 0.5435, 0.352, 0.8157], ["O", 0.4891, 0.0486, 0.6998], ["Tb", 0.7295, 0.365, 0.6573], ["O", 0.6273, 0.65, 0.9793], ["Si", 0.0909, 0.0872, 0.5242], ["Si", 0.1906, 0.2786, 0.6651], ["O", 0.4671, 0.4653, 0.8141], ["Tb", 0.4075, 0.0922, 0.8509], ["O", 0.4426, 0.474, 0.5003], ["O", 0.3942, 0.8141, 0.7165], ["O", 0.1192, 0.6506, 0.5748], ["Si", 0.3444, 0.8433, 0.5085], ["Si", 0.524, 0.0487, 0.941], ["O", 0.437, 0.3892, 0.5678], ["O", 0.5556, 0.7101, 0.5667], ["O", 0.1037, 0.5433, 0.8271], ["O", 0.8763, 0.7874, 0.8863], ["O", 0.5889, 0.8462, 0.7515], ["O", 0.8476, 0.0257, 0.8797], ["Si", 0.4636, 0.7941, 0.5892], ["O", 0.8996, 0.4188, 0.6885], ["O", 0.1163, 0.2767, 0.9408], ["O", 0.403, 0.8749, 0.5528], ["O", 0.8998, 0.4059, 0.9682], ["Si", 0.6122, 0.1028, 0.6908], ["O", 0.7726, 0.3224, 0.7425], ["Tb", 0.1181, 0.4694, 0.583], ["O", 0.4557, 0.1444, 0.594], ["O", 0.3363, 0.9161, 0.8554], ["O", 0.1525, 0.3258, 0.7091], ["O", 0.2324, 0.4336, 0.5337], ["O", 0.3635, 0.6566, 0.7692], ["O", 0.8447, 0.7769, 0.5041], ["Tb", 0.4277, 0.3054, 0.6272], ["Si", 0.9692, 0.8881, 0.6259], ["O", 0.5884, 0.8069, 0.826], ["O", 0.7055, 0.8562, 0.9464], ["O", 0.7913, 0.8343, 0.7269], ["Tb", 0.9092, 0.1875, 0.8492], ["Tb", 0.857, 0.2669, 0.5513], ["O", 0.0509, 0.5599, 0.6478], ["O", 0.8066, 0.318, 0.875], ["O", 0.8297, 0.5351, 0.6311], ["Si", 0.9224, 0.6797, 0.9117], ["O", 0.8766, 0.8181, 0.6542], ["O", 0.2296, 0.3659, 0.6283], ["O", 0.3141, 0.2151, 0.674], ["O", 0.0803, 0.203, 0.6486], ["O", 0.6837, 0.1811, 0.5601], ["O", 0.7699, 0.8957, 0.803], ["O", 0.2664, 0.7697, 0.9405], ["Tb", 0.7902, 0.5125, 0.7544], ["O", 0.5413, 0.003, 0.893], ["O", 0.8111, 0.6539, 0.9432], ["Tb", 0.9867, 0.2947, 0.7316], ["Si", 0.7656, 0.4341, 0.8563], ["Si", 0.1656, 0.6849, 0.9533], ["O", 0.4291, 0.9521, 0.9572], ["Tb", 0.9954, 0.941, 0.9086], ["O", 0.6027, 0.2158, 0.6616], ["O", 0.1659, 0.0491, 0.9478], ["O", 0.0242, 0.1727, 0.7837], ["O", 0.6899, 0.9718, 0.5457], ["Si", 0.6802, 0.0936, 0.5213], ["O", 0.723, 0.4079, 0.5806], ["O", 0.0496, 0.1211, 0.8887], ["O", 0.8598, 0.5008, 0.8265], ["O", 0.5592, 0.0935, 0.4972], ["O", 0.4021, 0.6768, 0.856], ["O", 0.123, 0.1329, 0.4759], ["O", 0.6581, 0.4965, 0.706], ["Si", 0.8215, 0.5053, 0.5823], ["Tb", 0.7223, 0.901, 0.8724], ["O", 0.273, 0.1822, 0.8919], ["O", 0.1964, 0.0568, 0.7399], ["O", 0.7842, 0.1426, 0.4944], ["O", 0.2068, 0.0682, 0.5484], ["O", 0.7803, 0.1577, 0.7976], ["O", 0.9261, 0.9128, 0.9736], ["O", 0.6901, 0.5198, 0.8824], ["Si", 0.3573, 0.6776, 0.7202], ["O", 0.0798, 0.6285, 0.4802], ["Si", 0.9959, 0.4647, 0.816], ["O", 0.6776, 0.005, 0.6658], ["O", 0.8604, 0.2329, 0.627], ["O", 0.2733, 0.435, 0.8737], ["Tb", 0.3838, 0.3307, 0.906], ["O", 0.024, 0.9689, 0.5099], ["O", 0.6074, 0.6818, 0.663], ["O", 0.9752, 0.4514, 0.7673], ["O", 0.9464, 0.0238, 0.6288], ["O", 0.3947, 0.7382, 0.4832], ["O", 0.7041, 0.6649, 0.7856], ["O", 0.9192, 0.1341, 0.6994], ["O", 0.1162, 0.8697, 0.8659], ["O", 0.193, 0.5533, 0.9412], ["O", 0.1856, 0.0456, 0.8199], ["O", 0.4669, 0.1766, 0.9403], ["Si", 0.6808, 0.8025, 0.7847], ["Tb", 0.1618, 0.8564, 0.7289], ["Tb", 0.5804, 0.6187, 0.8425], ["Tb", 0.2934, 0.5578, 0.8237], ["O", 0.4203, 0.0416, 0.7889], ["O", 0.3489, 0.2642, 0.5037], ["Tb", 0.7541, 0.7977, 0.5599], ["Tb", 0.189, 0.7044, 0.6336], ["O", 0.4377, 0.5832, 0.698], ["O", 0.7676, 0.6103, 0.5587], ["O", 0.8718, 0.6285, 0.7004], ["Tb", 0.4267, 0.8439, 0.7878], ["Si", 0.5631, 0.5591, 0.6769], ["O", 0.0373, 0.7335, 0.9375], ["Si", 0.701, 0.2261, 0.7657], ["Tb", 0.581, 0.5346, 0.5484], ["O", 0.6327, 0.0704, 0.9692], ["O", 0.3652, 0.9644, 0.4849], ["Tb", 0.6135, 0.0596, 0.6049], ["O", 0.0085, 0.1771, 0.5456], ["O", 0.9658, 0.5623, 0.896], ["O", 0.6008, 0.7245, 0.9024], ["Tb", 0.5672, 0.8475, 0.6841], ["O", 0.3809, 0.3852, 0.9704], ["O", 0.4923, 0.2696, 0.8514], ["O", 0.0242, 0.9582, 0.7697], ["Si", 0.8861, 0.7692, 0.7007], ["Tb", 0.0385, 0.7686, 0.5291], ["O", 0.0971, 0.859, 0.6403], ["Si", 0.1547, 0.1583, 0.917], ["O", 0.0176, 0.3501, 0.8427], ["Tb", 0.0969, 0.4376, 0.8967], ["Si", 0.6858, 0.7216, 0.942], ["O", 0.8838, 0.3699, 0.4845], ["O", 0.6818, 0.121, 0.7329]]}, "structure_after_r2scan": {"lattice_angstrom": [[11.81, 0.0, 0.0], [0.0, 11.81, 0.0], [0.0, 0.0, 32.741]], "sites_fractional": [["In", 0.0147, 0.0045, 0.4468], ["In", 0.236, 0.2395, 0.4518], ["In", 0.9816, 0.49, 0.4571], ["In", 0.2229, 0.6977, 0.4568], ["In", 0.491, 0.9981, 0.4472], ["In", 0.7829, 0.2636, 0.4487], ["In", 0.505, 0.5236, 0.447], ["In", 0.7382, 0.7105, 0.4598], ["P", 0.1194, 0.3769, 0.4098], ["P", 0.3691, 0.1283, 0.4041], ["P", 0.1293, 0.8598, 0.408], ["P", 0.3627, 0.6195, 0.4026], ["P", 0.624, 0.3695, 0.4096], ["P", 0.8789, 0.1195, 0.4033], ["P", 0.6264, 0.8631, 0.4124], ["P", 0.867, 0.6162, 0.4072], ["In", 0.0025, 0.2507, 0.3605], ["In", 0.2451, 0.9935, 0.3614], ["In", 0.9952, 0.7465, 0.3625], ["In", 0.2433, 0.4915, 0.3597], ["In", 0.5002, 0.2509, 0.361], ["In", 0.7441, 0.9923, 0.3621], ["In", 0.497, 0.7501, 0.3621], ["In", 0.7444, 0.4947, 0.3613], ["P", 0.125, 0.125, 0.3156], ["P", 0.375, 0.375, 0.3156], ["P", 0.125, 0.625, 0.3156], ["P", 0.375, 0.875, 0.3156], ["P", 0.625, 0.125, 0.3156], ["P", 0.875, 0.375, 0.3156], ["P", 0.625, 0.625, 0.3156], ["P", 0.875, 0.875, 0.3156], ["In", 0.0, 0.0, 0.2705], ["In", 0.25, 0.25, 0.2705], ["In", 0.0, 0.5, 0.2705], ["In", 0.25, 0.75, 0.2705], ["In", 0.5, 0.0, 0.2705], ["In", 0.75, 0.25, 0.2705], ["In", 0.5, 0.5, 0.2705], ["In", 0.75, 0.75, 0.2705], ["P", 0.125, 0.375, 0.2254], ["P", 0.375, 0.125, 0.2254], ["P", 0.125, 0.875, 0.2254], ["P", 0.375, 0.625, 0.2254], ["P", 0.625, 0.375, 0.2254], ["P", 0.875, 0.125, 0.2254], ["P", 0.625, 0.875, 0.2254], ["P", 0.875, 0.625, 0.2254], ["In", 0.0, 0.25, 0.1803], ["In", 0.25, 0.0, 0.1803], ["In", 0.0, 0.75, 0.1803], ["In", 0.25, 0.5, 0.1803], ["In", 0.5, 0.25, 0.1803], ["In", 0.75, 0.0, 0.1803], ["In", 0.5, 0.75, 0.1803], ["In", 0.75, 0.5, 0.1803], ["P", 0.125, 0.125, 0.1353], ["P", 0.375, 0.375, 0.1353], ["P", 0.125, 0.625, 0.1353], ["P", 0.375, 0.875, 0.1353], ["P", 0.625, 0.125, 0.1353], ["P", 0.875, 0.375, 0.1353], ["P", 0.625, 0.625, 0.1353], ["P", 0.875, 0.875, 0.1353], ["In", 0.9934, 0.0155, 0.0882], ["In", 0.2481, 0.2496, 0.0902], ["In", 0.9986, 0.5045, 0.0898], ["In", 0.2435, 0.754, 0.09], ["In", 0.4933, 0.0087, 0.0912], ["In", 0.75, 0.2514, 0.0858], ["In", 0.5078, 0.4937, 0.0882], ["In", 0.7499, 0.749, 0.0926], ["P", 0.1257, 0.3779, 0.0461], ["P", 0.3709, 0.1281, 0.0431], ["P", 0.1384, 0.9003, 0.048], ["P", 0.3672, 0.6188, 0.0478], ["P", 0.6352, 0.3818, 0.0352], ["P", 0.87, 0.128, 0.037], ["P", 0.6348, 0.8897, 0.0512], ["P", 0.8717, 0.6311, 0.0455], ["In", 0.9932, 0.2739, 0.9978], ["In", 0.2669, 0.9903, 0.9933], ["In", 0.9899, 0.7841, 0.0118], ["In", 0.2522, 0.4926, 0.9993], ["In", 0.4824, 0.2633, 0.998], ["In", 0.7523, 0.9729, 0.9917], ["In", 0.5134, 0.7448, 0.0211], ["In", 0.7867, 0.5014, 0.9899], ["Tb", 0.3316, 0.1278, 0.7342], ["Si", 0.083, 0.0685, 0.7828], ["O", 0.1989, 0.8165, 0.5102], ["O", 0.5473, 0.2593, 0.7796], ["O", 0.1354, 0.6746, 0.0035], ["O", 0.1938, 0.6896, 0.7058], ["O", 0.5192, 0.8866, 0.6174], ["Tb", 0.3977, 0.8028, 0.9028], ["Si", 0.9235, 0.1464, 0.6539], ["O", 0.6241, 0.5953, 0.4856], ["Tb", 0.3618, 0.0972, 0.5377], ["Si", 0.1796, 0.9079, 0.8358], ["O", 0.9277, 0.85, 0.5798], ["O", 0.1929, 0.841, 0.7924], ["Si", 0.9089, 0.5408, 0.669], ["O", 0.3436, 0.7364, 0.614], ["Tb", 0.8196, 0.9836, 0.7501], ["Si", 0.3401, 0.3948, 0.5272], ["O", 0.6423, 0.4119, 0.8204], ["O", 0.9363, 0.8471, 0.7182], ["O", 0.913, 0.4445, 0.5706], ["O", 0.5213, 0.4497, 0.6479], ["Si", 0.5177, 0.3462, 0.818], ["O", 0.4622, 0.0443, 0.7009], ["Tb", 0.7026, 0.3658, 0.6635], ["O", 0.6085, 0.6517, 0.9812], ["Si", 0.0751, 0.0902, 0.5249], ["Si", 0.1642, 0.2798, 0.6664], ["O", 0.4329, 0.4531, 0.8156], ["Tb", 0.3876, 0.0857, 0.8522], ["O", 0.4263, 0.4749, 0.5004], ["O", 0.3674, 0.8089, 0.718], ["O", 0.0994, 0.6516, 0.5761], ["Si", 0.3331, 0.8454, 0.509], ["Si", 0.5078, 0.0439, 0.9425], ["O", 0.4129, 0.3964, 0.5696], ["O", 0.5391, 0.7145, 0.5679], ["O", 0.0735, 0.5494, 0.8256], ["O", 0.8577, 0.7864, 0.889], ["O", 0.5553, 0.8432, 0.7564], ["O", 0.8269, 0.0233, 0.8815], ["Si", 0.4459, 0.7968, 0.5902], ["O", 0.8756, 0.4263, 0.6933], ["O", 0.1158, 0.2644, 0.947], ["O", 0.3895, 0.8796, 0.5534], ["O", 0.9161, 0.4036, 0.9661], ["Si", 0.5851, 0.1001, 0.6928], ["O", 0.7388, 0.32, 0.7405], ["Tb", 0.0963, 0.4691, 0.5829], ["O", 0.4356, 0.1462, 0.5951], ["O", 0.3124, 0.9063, 0.8546], ["O", 0.1307, 0.3311, 0.7102], ["O", 0.2121, 0.4374, 0.5323], ["O", 0.3312, 0.655, 0.7725], ["O", 0.8317, 0.775, 0.507], ["Tb", 0.4029, 0.3051, 0.6288], ["Si", 0.9502, 0.8873, 0.6267], ["O", 0.552, 0.8033, 0.831], ["O", 0.6899, 0.8525, 0.9473], ["O", 0.7282, 0.8258, 0.7154], ["Tb", 0.8898, 0.1838, 0.8495], ["Tb", 0.8375, 0.267, 0.5543], ["O", 0.0298, 0.5576, 0.6487], ["O", 0.7753, 0.3077, 0.8753], ["O", 0.8061, 0.536, 0.6346], ["Si", 0.9059, 0.679, 0.9137], ["O", 0.8447, 0.8089, 0.6463], ["O", 0.2022, 0.3647, 0.6287], ["O", 0.285, 0.2118, 0.674], ["O", 0.0522, 0.203, 0.6523], ["O", 0.6656, 0.1813, 0.5613], ["O", 0.7419, 0.8817, 0.8029], ["O", 0.2508, 0.7643, 0.9404], ["Tb", 0.7614, 0.5095, 0.7585], ["O", 0.5206, 0.9952, 0.8946], ["O", 0.7949, 0.6505, 0.9453], ["Tb", 0.9652, 0.2938, 0.7336], ["Si", 0.7371, 0.4284, 0.8597], ["Si", 0.1504, 0.6813, 0.9544], ["O", 0.4187, 0.9446, 0.9609], ["Tb", 0.9749, 0.941, 0.9113], ["O", 0.5758, 0.2159, 0.6655], ["O", 0.1516, 0.0363, 0.9488], ["O", 0.0204, 0.1879, 0.7875], ["O", 0.6755, 0.972, 0.5475], ["Si", 0.6654, 0.0935, 0.5227], ["O", 0.6976, 0.4105, 0.5837], ["O", 0.0282, 0.1237, 0.8933], ["O", 0.83, 0.4996, 0.831], ["O", 0.5453, 0.0928, 0.4983], ["O", 0.377, 0.6586, 0.8621], ["O", 0.1109, 0.1366, 0.4769], ["O", 0.6286, 0.5032, 0.7103], ["Si", 0.7973, 0.5055, 0.586], ["Tb", 0.702, 0.8965, 0.8746], ["O", 0.2557, 0.1701, 0.8932], ["O", 0.1654, 0.0486, 0.7419], ["O", 0.7699, 0.1438, 0.4962], ["O", 0.1891, 0.0692, 0.5499], ["O", 0.7669, 0.1575, 0.7963], ["O", 0.9121, 0.911, 0.9764], ["O", 0.6634, 0.5087, 0.8887], ["Si", 0.3234, 0.6765, 0.7235], ["O", 0.0702, 0.6297, 0.4798], ["Si", 0.9677, 0.4656, 0.8206], ["O", 0.6553, 0.0072, 0.6675], ["O", 0.8337, 0.2296, 0.6301], ["O", 0.2344, 0.4213, 0.8765], ["Tb", 0.3573, 0.3261, 0.9074], ["O", 0.0106, 0.9717, 0.5094], ["O", 0.5707, 0.6762, 0.6632], ["O", 0.9412, 0.4431, 0.7723], ["O", 0.9248, 0.0211, 0.6325], ["O", 0.3857, 0.7396, 0.4848], ["O", 0.6681, 0.6594, 0.7899], ["O", 0.8919, 0.1316, 0.7025], ["O", 0.0924, 0.8664, 0.8684], ["O", 0.1732, 0.5482, 0.9434], ["O", 0.1638, 0.0439, 0.8231], ["O", 0.4467, 0.1694, 0.942], ["Si", 0.6404, 0.7955, 0.7905], ["Tb", 0.1141, 0.858, 0.7305], ["Tb", 0.553, 0.6065, 0.8462], ["Tb", 0.2614, 0.5483, 0.8275], ["O", 0.3906, 0.0393, 0.7894], ["O", 0.3334, 0.2669, 0.5054], ["Tb", 0.7444, 0.8004, 0.5639], ["Tb", 0.171, 0.7019, 0.6353], ["O", 0.4009, 0.5798, 0.7004], ["O", 0.749, 0.6119, 0.5617], ["O", 0.8636, 0.6401, 0.7017], ["Tb", 0.3916, 0.8417, 0.7886], ["Si", 0.5292, 0.5567, 0.6805], ["O", 0.0203, 0.7293, 0.9399], ["Si", 0.6791, 0.2203, 0.7662], ["Tb", 0.5617, 0.539, 0.5494], ["O", 0.6201, 0.0694, 0.9686], ["O", 0.3519, 0.9653, 0.4845], ["Tb", 0.5926, 0.0598, 0.6066], ["O", 0.9921, 0.1795, 0.5465], ["O", 0.9443, 0.5612, 0.897], ["O", 0.5858, 0.7194, 0.9036], ["Tb", 0.5463, 0.8436, 0.6875], ["O", 0.3722, 0.3849, 0.9715], ["O", 0.4712, 0.2642, 0.8544], ["O", 0.9899, 0.9698, 0.7784], ["Si", 0.8395, 0.7765, 0.6949], ["Tb", 0.0262, 0.7704, 0.5282], ["O", 0.0701, 0.8516, 0.6474], ["Si", 0.1403, 0.1486, 0.9197], ["O", 0.9902, 0.3538, 0.8486], ["Tb", 0.062, 0.4243, 0.9065], ["Si", 0.6683, 0.7175, 0.9436], ["O", 0.8749, 0.3711, 0.4859], ["O", 0.6527, 0.1121, 0.7358]]}, "definitions": "The barrier for holes is the channel's valence edge less the insulator's, and that for electrons is the insulator's conduction edge less the channel's. By our own rule, the glass's valence edge passes over one filled level for every 20 anions, which in oxides usually puts it 0.2 to 0.7 eV under the highest, and with nitrogen can put it further. Its conduction edge passes over up to as many empty levels that are spread over fewer than ten atoms.", "run_times": ["r²SCAN and HSE06 on the channel's crystal in our DFT code (8 atoms): 28 s on 16 vCPUs (AMD EPYC).", "melt, quench and vibrations of the glass with PET-MAD, 6 runs (110 atoms): 1,655 to 3,302 s each on 4 vCPUs (AMD EPYC).", "r²SCAN relaxation of the glass in our DFT code, 6 runs (110 atoms): 213 to 869 s each on 16 vCPUs (AMD EPYC, Intel Xeon).", "levels of the glass in our DFT code, once with HSE06 and twice with dielectric-dependent PBE0, 6 runs (110 atoms): 219 to 631 s each on 16 vCPUs (AMD EPYC, Intel Xeon).", "melt and quench of the insulator on the channel with PET-MAD, 10 runs (243 atoms): 1,167 to 7,077 s each on 16 vCPUs (AMD EPYC).", "r²SCAN relaxation of the stack in our DFT code, 10 runs (243 atoms): 232 to 1,166 s each on 16 vCPUs (Intel Xeon)."]}